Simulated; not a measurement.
{"formula": "Hf2ZrPt4Sb4", "space_group": "I-42m", "property": "band gap", "method": {"name": "HSE06, without phonons or spin–orbit coupling, but for the values that name the coupling", "program": "dft", "known_error": "In our tests on nine compounds of Pd, Pt or Ir without moments, none an oxide, fluoride or chloride, HSE06 missed the measured gap by 0.3 eV on average, either way."}, "notes": ["The change that spin–orbit coupling makes to the gap is from HSE06 made self-consistent with it.", "Coordinates of k are in the reciprocal axes of the conventional cell."], "structure": {"cell": {"a": 6.371, "c": 12.482}, "sites": [["Hf", "4d", 0, 0.5, 0.25], ["Zr", "2a", 0, 0, 0], ["Pt", "8i", 0.2358, 0.2358, 0.1321], ["Sb", "4c", 0, 0.5, 0], ["Sb", "4e", 0, 0, 0.2662]], "relaxed_in": "r²SCAN", "starting_structure": "a calculated one from the Open Quantum Materials Database"}, "values": {"band_gap_eV": 1.47, "gap_type": "indirect", "valence_top_at": "zone-boundary point k = (0.5, 0.5, 0)", "conduction_bottom_at": "zone-boundary point k = (0, 0, 1)", "least_direct_gap_eV": 1.78, "least_direct_gap_at": "Γ", "band_gap_with_spin_orbit_eV": 1.32, "least_direct_gap_with_spin_orbit_eV": 1.66}, "ground_state": {"method": "r²SCAN", "program": "dft", "energy_above_hull_meV_per_atom": 0, "band_gap_eV": 1.27, "band_gap_with_spin_orbit_eV": 1.12, "magnetic_order": "none"}, "run_times": {"this_property": ["HSE06 single point with band energies, 2 runs (11 atoms): 23 s (16 k-points, bands at 1 k-point) and 1.7 min (75 k-points, bands at 7 k-points) on 16 vCPUs (AMD EPYC).", "HSE06+SOC single point with band energies (11 atoms, 16 k-points, bands at 1 k-point): 1.7 min on 32 vCPUs (AMD EPYC).", "Together these used 87 vCPU-minutes."]}}